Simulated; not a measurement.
{"formula": "CaH2", "space_group": "Pnma", "property": "core-level binding energy in X-ray photoemission", "of": {"line": "Ca 2p3/2"}, "method": {"name": "HSE06 without the valence electrons' spin–orbit coupling, with a core electron taken out of one atom in a supercell of 48 atoms, and the valence electrons relaxed (ΔSCF)", "program": "our DFT code", "known_error": "In our tests without moments, this calculation in HSE06 missed 25 measured lines of B to Ti by 0.45 eV on average, mostly on the low side."}, "notes": ["The hole leaves the supercell charged. Our DFT code adds 0.61 eV for its periodic images, with the electrons' permittivity of 4.0 to 4.2 that it gives in r²SCAN.", "Counted from the valence band's top, an energy tells as much of that top as of the atom's charge, and a spectrum that is counted from the Fermi level would lie higher.", "The energies are the calculation's own, with no measured line to set their scale. In the supercell, our DFT code's search for a lower state of the electrons was off. Satellites, vibrations and surfaces are left out.", "The remaining notes are on the crystal's structure and ground state.", "The gap in r²SCAN is typically 20 to 30% too narrow, by our tests."], "caution": "The crystal's structure or ground state is in some doubt; see the notes after the results.", "values": {"binding_energy_from_the_valence_band_top_eV": 343.66, "counted_from": "the valence band's top"}, "structure": {"cell": {"a": 5.888, "b": 3.555, "c": 6.759}, "sites": [["Ca", "4c", 0.2392, 0.25, 0.1111], ["H", "4c", 0.3557, 0.25, 0.4278], ["H", "4c", 0.4737, 0.25, 0.8238]], "relaxed_in": "r²SCAN", "starting_structure": "a measured one from the Crystallography Open Database"}, "ground_state": {"method": "r²SCAN", "program": "our DFT code", "energy_above_hull_meV_per_atom": 0, "magnetic_order": "none"}, "notes_on_the_results": {"notes": ["The same calculation in plain r²SCAN gives 346.57 eV. Part of that difference is the core's own, and alike in all of the element's crystals.", "The energies include +0.12 eV, by which a finer search of the k-points moves their zero in the ground state's own functional.", "The remaining notes are on the crystal's structure and ground state.", "Only estimates put some other structures of this formula higher, so one may still be lower. They rest partly on a stored DFT result in VASP's r²SCAN, shifted by a fit to the scale of our DFT code's r²SCAN, and partly on a structure that a learned potential relaxed, and DFT didn't."]}, "run_times": {"this_property": ["Our DFT code, HSE06 single point (12 atoms, 32 k-points): 8 s on 16 vCPUs (AMD EPYC).", "Our DFT code, r²SCAN DFPT permittivity and Born charges with their ground state (12 atoms, 60 k-points, further k-points of its own for the field's response): 8 s on 16 vCPUs (AMD EPYC).", "pydefect, image-charge correction: 2 s on 4 vCPUs (Intel Xeon).", "Our DFT code, HSE06 ΔSCF core-level binding energy from a ground state and a spin-polarised core-hole run (48 atoms, 2×2×2 k-mesh): 5.5 min on 16 vCPUs (Intel Xeon).", "Our DFT code, r²SCAN single point (12 atoms, 32 k-points): 5 s on 4 vCPUs (Intel Xeon).", "Our DFT code, r²SCAN ΔSCF core-level binding energy from a ground state and a spin-polarised core-hole run (48 atoms, 2×2×2 k-mesh): 34 s on 16 vCPUs (Intel Xeon).", "Together these used 1.7 vCPU-hours."]}}